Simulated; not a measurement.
{"formula": "Li", "space_group": "Im-3m", "property": "Bader charges", "method": {"name": "r²SCAN, with Bader's analysis of the density", "program": "our DFT code", "known_error": "In our tests on over 100 crystals, our DFT code's and VASP's mean charges of an element differed by 0.01 e in the median, and by about 0.3 e at most, in perchlorates, where our DFT code's match a calculation with all the electrons."}, "notes": ["A Bader charge is not an oxidation state: in a salt it's usually smaller, and in an alloy it also counts how the atoms share the space.", "Our own script averages the atoms' charges, and gives any maximum of the density on a bond between two like atoms of a non-metal or metalloid to those atoms.", "Electrons between the atoms, as in an electride, count as an atom's unless the density has a maximum there."], "values": {"mean_charges_e": {"Li": 0.83}, "mean_basin_volumes_Å3": {"Li": 5.0}, "electrons_outside_the_atoms_per_formula_unit": 0.83}, "structure": {"cell": {"a": 3.477}, "sites": [["Li", "2a", 0, 0, 0]], "relaxed_in": "r²SCAN", "starting_structure": "a measured one from the Crystallography Open Database"}, "ground_state": {"method": "r²SCAN", "program": "our DFT code", "energy_above_hull_meV_per_atom": 0, "magnetic_order": "none"}, "notes_on_the_results": {"notes": ["The density has maxima away from the nuclei, whose 0.83 electrons per formula unit belong to no atom.", "The basins leave out 76% of the cell, where the density is under 0.001 electrons per bohr³ or belongs to no atom."]}, "run_times": {"this_property": ["Our DFT code, r²SCAN single point with Bader charges (1 atom, 22×22×22 k-mesh): 3 s on 4 vCPUs (AMD EPYC)."]}}